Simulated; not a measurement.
{"material": "amorphous La₅₃Ti₃₅Y₁₂ oxide", "family": "amorphous high-κ oxides", "design": {"base": "La", "second": "Ti", "second_percent": 35, "third": "Y", "third_percent": 12, "fourth": null, "fourth_percent": 0, "nitrogen": 0}, "nominal_atomic_percent": {"La": 19.81, "O": 62.62, "Ti": 13.08, "Y": 4.49}, "method": "The learned potential PET-MAD-S 1.6 cooled 6 melts of about 99 atoms (starting temperature 3900 to 4400 K) at 85 to 97 K/ps, with its pressure corrected to DFT's, to 45% of their starting temperature, and then to 300 K in a few ps. r²SCAN+rVV10 then relaxed each glass's atoms and volume at 0 K. Springs kept the hot anions from pairing. So fast a quench leaves more disorder than a real glass has, and the composition may really crystallise or unmix. VASP then calculated the cells in r²SCAN+rVV10 at one k-point, without spin. A learned potential proposes how the ions follow a strain or a field, and directions in which it slides are pinned. That can leave one cell's modulus a fifth too high. The moduli are Voigt's averages, an upper bound. Neighbours are counted within 1.32 times the cation's usual distance to its three nearest anions, and their means are over the cations. The mean bond length averages each kind of bond's median. The formation energy is from the elements' crystals and molecules, with no correction. The electrons' responses are plain r²SCAN's. The spectrum is of independent electrons on a finer mesh, with the empty bands raised by HSE06's shift. Tauc's line is fitted where α is 30,000 to 200,000 per cm, and no gap is given where it ends well below the cells' lowest transitions. The index is at 633 nm, from ε∞ in a finite field, with that spectrum's dispersion.", "check_against_measurements": {"summary": "Against measurements on dense films and bulk glasses of oxides and oxynitrides, this method's mean error, and its root-mean-square error in a change, were: density 1% low and 5% (45 cases); Young's modulus 18% low and 21% (29 cases); index 1% high and 3% (34 cases); dielectric constant κ 3% low and 37% (76 cases); Tauc gap 13% low and 23% (31 cases, and 1 with no value). Over amorphous materials of all sorts, they were 1% high and 2% for 50 bond lengths, and 1% high and 13% for 53 coordination numbers. No formation energy or thermal conductivity was compared.", "properties": {"density": {"bar": "met", "least_change_taken_as_resolved": "12%"}, "Young's modulus": {"bar": "missed, with an error in a change of 21% (23% among films), against a bar of 11% and 64% for predicting no change", "least_change_taken_as_resolved": "26%"}, "refractive index": {"bar": "missed, with an error in a change of 4.1% among films, against a bar of 3.5% and 19% for predicting no change", "least_change_taken_as_resolved": "7%"}, "dielectric constant κ": {"bar": "missed, with an error in a change of 37% (45% among films), against a bar of 15% and 90% for predicting no change", "least_change_taken_as_resolved": "57%"}, "Tauc gap": {"bar": "missed, with an error in a change of 23%, against a bar of 9% and 39% for predicting no change", "least_change_taken_as_resolved": "26%"}, "mean bond length": {"bar": "missed, with an error in a change of 2.7% among films, against a bar of 2% and 22% for predicting no change", "least_change_taken_as_resolved": "4%"}, "mean coordination number": {"bar": "missed, with an error in a change of 13% (15% among films), against a bar of 10% and 69% for predicting no change", "least_change_taken_as_resolved": "17%"}}}, "known_limit": "In the comparison with measurements, five of nine films with much La or Zr had a calculated κ of 1.6 to 1.8 times the measured one, though two of LaLuO₃ had a third too little. So a rise in κ that comes from adding either may not be real.", "density_g_per_cm3": {"mean": 5.421, "standard_error": 0.032, "cells": 6}, "youngs_modulus_gpa": {"mean": 92.523, "standard_error": 6.117, "cells": 5}, "refractive_index": {"mean": 2.108, "standard_error": 0.01, "cells": 4}, "static_dielectric_constant": {"mean": 24.328, "standard_error": 0.667, "cells": 4}, "tauc_gap_ev": {"mean": 4.635, "standard_error": 0.067, "cells": 4}, "mean_coordination": {"mean": 6.351, "standard_error": 0.055, "cells": 6}, "mean_bond_length_angstrom": {"mean": 2.304, "standard_error": 0.005, "cells": 6}, "formation_energy_ev_per_atom": {"mean": -3.65, "standard_error": 0.008, "cells": 6}, "neighbours": {"La": {"O": {"number": 7.153, "median_distance_angstrom": 2.494}}, "O": {"La": {"number": 2.269, "median_distance_angstrom": 2.494}, "Ti": {"number": 1.065, "median_distance_angstrom": 1.901}, "Y": {"number": 0.457, "median_distance_angstrom": 2.3}}, "Ti": {"O": {"number": 5.077, "median_distance_angstrom": 1.901}}, "Y": {"O": {"number": 6.538, "median_distance_angstrom": 2.3}}}, "spectrum": {"note": "Near and below the gap it includes the defect states that so fast a quench leaves.", "photon_energy_ev": [3.6, 4.1, 4.6, 5.1, 5.6, 6.1, 6.6, 7.1, 7.6], "epsilon_2": [0.0, 0.0, 0.027, 0.494, 1.866, 3.057, 3.822, 4.581, 4.981]}, "notes_on_the_results": {"remarks": ["Cell 4 gave no elastic constants. They came out unstable, which this method's noise can cause.", "HSE06's highest filled and lowest empty levels at Γ, which may be a defect's, lie 4.83, 4.27, 4.37, 4.81 eV apart in the cells. It puts the six levels on each side of the gap 1.18 eV further apart, on average, than r²SCAN does.", "Tauc's line is fitted to the cells' mean r²SCAN spectrum of independent electrons, raised by that much, where α is 30,000 to 200,000 cm⁻¹. α first reaches 10,000 cm⁻¹ at 4.85 eV and 100,000 cm⁻¹ at 5.30 eV.", "The cells' own indices are 2.103, 2.137, 2.105, 2.088, and those cells' mean density is 5.394 g/cm³."]}, "run_times": ["melt and quench on the learned potential PET-MAD-S 1.6, 6 runs (99 atoms): 4,592 to 5,140 s each on 4 vCPUs (Intel Xeon).", "r²SCAN+rVV10 relaxation in VASP, 6 runs (99 atoms): 460 to 2,307 s each on 16 vCPUs (AMD EPYC, Intel Xeon).", "r²SCAN response to a field in VASP, 4 runs (99 atoms): 2,383 to 6,697 s each on 16 vCPUs (AMD EPYC).", "r²SCAN+rVV10 force constants in VASP, 4 runs (99 atoms): 926 to 1,180 s each on 16 vCPUs (AMD EPYC, Intel Xeon).", "r²SCAN+rVV10 elastic constants in VASP, 5 runs (99 atoms): 1,305 to 2,932 s each on 16 vCPUs (AMD EPYC, Intel Xeon).", "HSE06 levels in VASP, 4 runs (99 atoms): 371 to 785 s each on 16 vCPUs (AMD EPYC, Intel Xeon).", "r²SCAN optical spectrum in VASP, 4 runs (99 atoms): 846 to 1,480 s each on 16 vCPUs (AMD EPYC, Intel Xeon).", "r²SCAN+rVV10 elastic constants in VASP, with no result: 1,513 s on 16 vCPUs (AMD EPYC)."]}